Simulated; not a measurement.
{"property": "charge levels of a point defect", "host": "quartz-type GeO₂", "formula": "GeO2", "space_group": "P3_121", "defect": "Ti on a site of Ge", "symbol": "Ti_Ge", "method": "The defects' values and the gaps are calculated by DFT, and not measured. The main ones are the hybrid HSE06's, with PBE0's and r²SCAN's beside them where those were obtained. The program is the DFT code, a plane-wave PAW code, at 420 eV, with one mean-value k-point in each supercell. In every functional the cell is held at r²SCAN's lattice, and the host's sites and the distances between them are r²SCAN's. At each charge r²SCAN relaxed many starts in the small cell (sites, bonds made or broken, spins and random moves), and the best of those in the main cell. HSE06 then relaxed the best few at the charges that might be stable, with further starts where a carrier might settle on one atom. PBE0, whose gap is wider, relaxed HSE06's lowest states again. Charged cells have Kumagai and Oba's correction (Phys. Rev. B 89, 195205), by our own code, with the static permittivity. Band edges are the perfect crystal's in the same functional, a hybrid's from a coarse mesh plus r²SCAN's change to a fine one, and they aren't shifted to the measured gap. As a check of the size, r²SCAN's lowest structures were relaxed again in the large cell. There is no spin–orbit coupling, dispersion term or vibrational energy. Each run's spin is collinear and fixed. Open shells with no net spin were tried only on dangling bonds in a covalent crystal, or where some moments had turned over by themselves. Holes on separate anions were mostly tried only with parallel spins, so their net spin is undecided.", "known_error": "Against 60 measured levels of pairs, most of them in Si and none a deep one in an oxide, this method's HSE06 missed by 0.09 eV on average and by at most 0.42, so close levels or spins may be in the wrong order, and 14 of the 60 came out metastable or at or beyond a band's edge. Against 18 measured binding energies HSE06 missed by 0.21 eV on average and by at most 0.74, nearly always binding too strongly. Other functionals' values weren't checked against measurements. Levels in wide-gap oxides and nitrides are probably less sure, since they move with the share of exact exchange. The large cell moved about 95% of r²SCAN's levels and bindings by 0.09 eV or less, though it tends to move a layered host's further. Searching 61 defects again, with three times the random moves, found a lower state in HSE06 for 5 of them, by 0.2 to 0.5 eV, and at 7 of 183 stable charges.", "definitions": "Each charge has the lowest sites, shape and spin that were found for it, so a level may join states on unlike sites. Levels are thermodynamic. Stable charges, structures and unlabelled values are HSE06's. A level at or just beyond an edge is of a localised state, and may lie inside the real gap, above all where HSE06's is too narrow. Another functional's values are for the same charges, from its own valence band, and may lie outside its own gap. They're left out where no such state was obtained in it, or its lowest isn't counted. A state isn't counted if a carrier has over 30% of its weight spread on the far half of the atoms, so shallow, hydrogen-like levels are missing, and such a donor or acceptor shows as charged across the gap. Nor is one in which the host breaks down at an extreme charge, by joining its anions with more holes than the parts bring or by further atoms leaving their sites, though most that have a milder charge's shape do count, as do most pairs with v_O at +2. Such states weren't searched in full. A state's energy is its cell's less the perfect cell's, with its electrons exchanged at the valence band's top and no reservoir for its atoms. Its nearest atoms are in Å from its middle. An atom's moment is the spin in its share of the cell, which can be a neighbour's dangling bond's. A small v is a vacancy.", "notes_with_values_in_HSE06_unless_they_name_another_method": ["Some of these results are doubtful; see the notes after them."], "band_gap_eV": {"HSE06": 5.47, "PBE0": 6.21, "r2SCAN": 4.22}, "stable_charges_in_HSE06": [1, 0], "charge_transition_levels": [{"transition": "(+1/0)", "above_valence_band_eV": {"HSE06": 0.24, "PBE0": 0.64}, "below_conduction_band_in_HSE06_eV": 5.22}], "states": [{"method": "HSE06", "charge": 1, "stable_for_fermi_levels_eV": [0.0, 0.24], "net_spin_μB": 1, "structure": "One Ti lies on a 4-fold site of Ge, with 4 O at 1.76 to 1.99 Å. Its largest moments, in μB, are 0.88 on O.", "energy_eV": {"HSE06": 1792.41}, "of_which_Kumagai_Oba_correction_eV": 0.281, "nearest_atoms": ["Ti 0.00 0.00 0.00", "O 1.56 0.17 -0.80", "O -0.70 1.51 0.57", "O -0.17 -1.26 1.22", "O -1.07 -0.79 -1.49"]}, {"method": "HSE06", "charge": 0, "stable_for_fermi_levels_eV": [0.24, 5.47], "net_spin_μB": 0, "structure": "One Ti lies on a 4-fold site of Ge, with 4 O at 1.79 to 1.80 Å.", "energy_eV": {"HSE06": 1792.653}, "of_which_Kumagai_Oba_correction_eV": 0, "nearest_atoms": ["Ti 0.00 0.00 0.00", "O -0.66 1.56 0.59", "O 1.68 0.20 -0.60", "O -0.94 -0.67 -1.38", "O -0.12 -1.15 1.38"]}], "search": {"charges_tried": [-2, -1, 0, 1, 2], "r2SCAN_relaxations_in_the_small_cell": 234, "r2SCAN_relaxations_in_the_main_cell": 13, "HSE06_relaxations": 11}, "host_crystal": {"lattice": "relaxed in r²SCAN", "primitive_cell_Å": ["4.9865 0.0000 0.0000", "-2.4932 4.3184 0.0000", "0.0000 0.0000 5.6772"], "atoms_Å": ["Ge 2.2495 0.0000 1.8924", "Ge -1.1247 1.9481 3.7848", "Ge 1.3685 2.3703 0.0000", "O -1.2737 3.0090 2.4028", "O 0.5242 1.7109 4.2952", "O 0.7495 3.9169 0.5104", "O 3.2427 0.4015 3.2744", "O 1.2196 1.3094 1.3820", "O 3.0174 2.6075 5.1668"], "static_permittivity_in_r2SCAN_xx_yy_zz": [5.9, 5.9, 6.0], "supercells": {"small": {"atoms": 72, "nearest_image_Å": 10.3}, "main": {"atoms": 126, "nearest_image_Å": 12.4, "matrix": [[0, 1, -2], [2, -1, 0], [-3, -2, 0]], "k_point": [0.23, 0.353, -0.208]}, "large": {"atoms": 270, "nearest_image_Å": 16}}}, "notes_on_the_results": {"notes_with_values_in_HSE06_unless_they_name_another_method": ["Ti_Ge(+2) has a state in which atoms of the host have joined or left their sites to take the further holes, which isn't counted. It would lie under the less positive charges for a Fermi level below 0.52 eV.", "In HSE06 the host traps a hole by itself, 0.03 eV from the band's edge, so a further one that a defect holds no more than 0.05 eV deeper isn't counted."]}, "run_times": ["search of many r²SCAN relaxations, four at a time, in the small cell, 5 runs (72 atoms): 444 to 1,614 s each on 16 vCPUs (AMD EPYC).", "r²SCAN relaxation, in the main cell, 14 runs: 32 to 150 s each on 8 vCPUs (AMD EPYC, Intel Xeon).", "HSE06 band edges, in the primitive cell (9 atoms): 16 s on 32 vCPUs (AMD EPYC).", "r²SCAN band edges, in the primitive cell, 2 runs (9 atoms): 5 to 15 s each on 32 vCPUs (AMD EPYC).", "HSE06 relaxation, in the main cell, 12 runs: 5 to 20 s each on one H100.", "r²SCAN relaxation, in the large cell, 2 runs: 4 to 5 s each on one H100.", "PBE0 relaxation, in the main cell, 4 runs: 5 to 12 s each on one H100.", "PBE0 band edges, in the primitive cell (9 atoms): 15 s on 32 vCPUs (AMD EPYC)."]}